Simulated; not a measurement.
{"film": "amorphous In–Ga–Zn oxide (In:Ga:Zn = 3:1:2)", "defect": "one H in an oxygen vacancy", "method": "Plane-wave PAW DFT in VASP 6.6.1, with the potentials In_d, Ga_d_GW, Zn, O and H, at 450 eV, in a periodic amorphous cell of about 72 metal atoms, made self-consistent at the one k-point (¼, ¼, ¼). Each run begins with a rough one in PBEsol, which in a charged cell gives a BRMIX warning, as it starts from neutral atoms. Every run is a single point at a structure that r²SCAN relaxed in our DFT code, in a cell that a learned potential had quenched. A defect's structure is a minimum from a search about one site. It needn't be the lowest there, nor its charge the stable one. The cell has one defect for about 100 O, and a uniform background cancels any charge. Its O are matched to the perfect film's by the least movement, which also names any vacant site, and a distance from the defect is from the nearest of that site and its H. r²SCAN and LAK are meta-GGAs, and HSE06 is a screened hybrid. A shift is a core electron's binding energy, as XPS sees it, less its element's mean in the perfect cell. An initial-state shift has no hole, and is that of the depth of r²SCAN's 1s level, for the metals too. A shift with the hole comes from the cost in total energy of taking an electron from one atom's O 1s, In 3d, Ga 2p or Zn 2p shell and out of the cell, while the valence electrons relax, without spin, and the atoms and the other core electrons are held. That cost less the 1s level's depth is set against its mean over eight O, or two atoms of that metal, drawn at random from the perfect cell, and the difference is added to the initial-state shift. A defect's cell is aligned with the perfect one on the levels of the half of the atoms that lie furthest from the defect. The atoms described are any hydroxyl's O, the nearest metal to any H on metal and, where electrons are trapped, the nearby metal or pair of metals whose spheres gain most s electrons in r²SCAN. Beside an H, those must also match the metals that hold the electrons in our DFT code. If that leaves no O or no metal, the most changed one is added, which is that within 4 Å whose 1s level the defect moves most, up or down. In, Ga and Zn count as bonded to O within 2.65, 2.35 and 2.5 Å, and to H within 2.45, 2.2 and 2.25, and H to O within 1.3.", "film's_making": "The film is modelled by 7 cubic, periodic and stoichiometric cells of 168 atoms, with no surface and no hydrogen of their own. A learned potential cooled each from a melt, at 10 K/ps from 1,900 to 700 K, at no pressure. 1 more of this film's cells was dropped for beginning to crystallise. r²SCAN relaxed the cells to zero pressure, though a cube keeps a shear stress of about 1 GPa, and aged them: it put a vacancy (neutral, and +2) or a proton at each O, or a hydride beside each metal atom, relaxed, undid that and relaxed again, and kept any form that was over 0.04 eV lower with no O–O or metal–metal bond. A wider search can still find lower ones. A sputtered or ALD film isn't made so, and its structure may differ.", "known_errors": "An initial-state shift can have the wrong sign beside a defect: in our first 450 or so defects, r²SCAN's hole added 0.4 to 1.0 eV at a hydroxyl, and took 0.3 to 1.0 eV from a metal with trapped electrons, 0.2 ± 0.1 from a hydride's metal and 0.1 ± 0.2 from an O beside a vacancy. Beside a charged defect that was alone, with no free carriers, the shifts would be roughly 0.2 eV higher for each positive charge and lower for each negative one, which can be 100% of them, and that isn't added. The few drawn atoms leave the zero of the shifts with a hole unsure by about 0.04 eV, or 8% of a shift of 0.5 eV. In five defects' cells, a cutoff of 600 eV or four k-points moved r²SCAN's shifts by at most 0.01 eV, or 2% of their mean size. Between gases, such shifts were within about 5% of those of PySCF with all electrons, though each metal had only two or three gases. No larger cell was tried, and no second code has repeated a film.", "lab_check": "Against hydroxyls' measured O 1s shifts in eight crystalline hydroxides and oxyhydroxides, r²SCAN's were 14% (0.16 eV) off on average, mostly too small, which passes our bar of 25%. LAK's and HSE06's were 12% off. In amorphous InGaZnO₄, ZnGa₂O₄ and ZnAl₂O₄, seven separations of O 1s from a metal's line, less the same in that metal's own oxide, were 92% (0.23 eV) off in r²SCAN, which misses that bar, though the sources themselves scatter by 0.1 to 0.3 eV. The shifts of metal–metal bonds in GaSe and InSe had the right sign and were 33% too small, but are too few for a test. No shift at a vacancy or a hydride was checked.", "series": "XPS shifts: single H atoms in oxygen vacancies in amorphous In–Ga–Zn oxide (In:Ga:Zn = 3:1:2)", "cell": {"name": "cell 4, site 73", "atoms_with_no_defect": "In36 Ga12 Zn24 O96", "side_Å": 12.93, "film's_density_g/cm³": 6.19}, "charge": "+1", "hydrogen_is": "H on metal", "metals_about_the_vacant_site_in_the_perfect_film": "In2GaZn", "atoms_within_4_Å_of_the_defect_or_described_below,_by_their_numbers_in_this_cell,_xyz_in_Å": "the vacant site: -0.29 -0.25 0.15; H 167: 0.00 0.00 0.00; In 24: 1.83 0.15 0.21; In 3: -1.36 0.63 -1.31; Ga 45: -1.36 0.75 1.90; O 155: -2.59 0.75 0.53; O 96: -0.74 -0.83 2.64; O 131: -0.22 2.14 1.77; O 153: 0.09 2.37 -1.49; O 156: -2.39 -1.24 -1.55; Zn 49: -1.62 -2.72 -0.59; Ga 47: 0.31 3.02 0.22; O 161: 0.09 -3.26 -0.12; O 141: 2.53 -1.76 0.23; O 76: 2.49 0.07 -1.85; O 87: -0.47 0.17 -3.10; O 137: 2.10 0.12 2.34; O 103: 2.13 2.35 0.76; O 148: -2.92 -2.61 0.95; Zn 57: -3.93 -1.11 0.02; In 6: 1.29 1.12 -3.40; Zn 67: -1.26 -1.49 -3.33; In 33: 1.14 -1.25 3.69; O 152: -2.74 2.13 -1.90; In 31: -2.29 -2.18 2.97", "about_this_form": ["The perfect film here is a lower form of the cell, to which the search for this defect led, though the drawn atoms are the first form's."], "atoms": [{"line": "O 1s of atom 161", "is": "the most changed O within 4 Å", "neighbours_(and_how_many_O_each_metal_has)": "Ga at 1.83 Å (4 O), Zn at 1.86 Å (4 O), In at 2.08 Å (5 O)", "from_the_defect_Å": 3.05, "in_the_perfect_film": "Ga at 1.91 Å (5 O), Zn at 1.92 Å (4 O), Ga at 2.01 Å (4 O), In at 2.17 Å (5 O)", "moved_from_there_Å": 0.42, "initial-state_shift_in_r²SCAN_eV": -0.04, "of_which_the_change_from_the_perfect_film_eV": -1.09, "shift_with_the_hole_eV": {"r²SCAN": 0.19, "LAK": 0.2, "HSE06": 0.18}}, {"line": "In 3d of atom 24", "is": "the nearest metal to an H on metal", "neighbours": "O at 2.04, 2.15, 2.16 and 2.29 Å; H at 1.85 Å; nearest metal In at 3.22 Å", "from_the_defect_Å": 1.85, "in_the_perfect_film": "O at 2.08, 2.09, 2.09, 2.16 and 2.47 Å; nearest metal In at 3.14 Å", "moved_from_there_Å": 0.25, "initial-state_shift_in_r²SCAN_eV": 0.21, "of_which_the_change_from_the_perfect_film_eV": -0.23, "shift_with_the_hole_eV": {"r²SCAN": 0.03, "LAK": 0.03, "HSE06": 0.04}}], "other_atoms_within_4_Å": {"columns": "the atom (and its neighbours), its distance from the defect in Å, its initial-state shift in r²SCAN, and the change in that from the perfect film, in eV", "rows": ["In 3 (5 O and 1 H, was 6 O) 1.99 -0.18 0.07", "Ga 45 (4 O, was 5 O) 2.28 0.23 0.07", "O 155 (In2GaZn) 2.53 0.48 0.15", "O 96 (In2Ga) 2.59 0.34 0.04", "O 131 (InGa2) 2.79 0.20 0.13", "O 153 (In3Ga) 2.80 0.10 -0.09", "O 156 (InZn3, was InZn4) 2.88 -0.12 0.01", "Zn 49 (4 O) 2.90 0.20 -0.22", "Ga 47 (5 O, was 4 O) 3.05 0.28 -0.06", "O 141 (In3, was In3Ga) 3.09 -0.98 -0.78", "O 76 (In3Zn) 3.10 -0.18 -0.28", "O 87 (In2Zn) 3.14 -0.59 0.05", "O 137 (In4) 3.15 0.02 -0.32", "O 103 (In3Ga) 3.26 0.34 -0.05", "O 148 (In2Zn2) 3.62 0.17 -0.30", "Zn 57 (5 O) 3.74 0.14 -0.01", "In 6 (6 O) 3.81 -0.24 -0.09", "Zn 67 (4 O) 3.82 -0.18 0.26", "In 33 (6 O) 3.95 0.09 0.03", "O 152 (In3Zn) 3.95 0.03 -0.07", "In 31 (5 O) 3.96 -0.13 -0.08"]}, "initial-state_shifts_in_r²SCAN_of_the_cell's_95_O": {"mean_change_from_the_perfect_film_of_the_13_within_4_Å_eV": -0.2, "greatest_eV": {"here": 0.68, "at_the_same_sites_in_the_perfect_film": 1.05}, "number_over_+0.8_eV": {"here": 0, "at_the_same_sites_in_the_perfect_film": 1}}, "rough_addition_to_the_shifts_beside_the_defect_if_it_were_alone,_with_no_background_or_free_carriers,_as_a_point_charge_in_the_film's_calculated_static_permittivity_eV": 0.19, "mean_seconds_for_one_hole_on_16_vCPUs,_with_the_last_two_starting_from_r²SCAN's_orbitals": {"the start in PBEsol": 226, "r²SCAN": 428, "LAK": 496, "HSE06": 2432}, "run_times": ["r²SCAN ground state, with core levels and field gradients, in VASP, 2 runs (168 atoms): 516 to 865 s each on 16 vCPUs (AMD EPYC, Intel Xeon).", "single points with a core hole in r²SCAN, then LAK, then HSE06, in VASP, 2 runs (168 atoms): 3,503 to 3,662 s each on 16 vCPUs (Intel Xeon).", "LAK ground state, with core levels and field gradients, in VASP (168 atoms): 818 s on 16 vCPUs (AMD EPYC).", "HSE06 ground state, with core levels and field gradients, in VASP (168 atoms): 1,881 s on 16 vCPUs (Intel Xeon)."]}